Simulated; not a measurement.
{"formula": "Sc2Rh2In", "space_group": "Immm", "property": "optical response and colour of a metal", "method": {"name": "r²SCAN", "program": "dft", "known_error": "In our tests on 21 metals, its reflectance near 633 nm missed the measured one by 4 percentage points in the median, but by 19 to 28 in copper, TiN and AuAl₂, and in an earlier test by 38 in VN."}, "notes": ["The spectrum is that of independent particles, without local fields or spin–orbit coupling. The free electrons' damping isn't calculated, but taken as 0.1 eV. The transitions between bands are smeared by 0.1 eV, and their lifetimes, which would smooth peaks and dips, are left out.", "A reflectance is a flat surface's at normal incidence, and the colour is that of its mirror reflection in daylight. They and ε are means over polarisations. The film is free-standing and has that mean ε, and the sunlight is AM1.5G. The sphere is far smaller than the wavelength, and a value for a range is a mean over photon energy. The dip is the lowest clear local minimum from 390 to 750 nm, and its place is only rough.", "The lowest plasmon is taken as the first energy at which ε₁ rises through zero with an ε₂ under 2, or under 5 if that zero is sharp. The strongest peak of energy loss can lie far higher. Over 8 eV ε₁ often grazes zero, so the plasmon can be many eV wide, and another zero could have counted. Its energy hasn't been tested against measurement."], "values": {"unscreened_plasma_energy_of_free_electrons_eV": 4.28, "least_unscreened_plasma_energy_over_polarisations_eV": 3.28, "polarisation_of_plasmon_and_onset": "along a", "lowest_plasmon_eV": 11.99, "interband_onset_eV": null, "reflectance_percent": {"450 nm": 48, "550 nm": 50, "633 nm": 44, "650 nm": 43}, "permittivity_at_633_nm": {"ε1": 9.3, "ε2": 16}, "dip_in_reflectance": {"wavelength_nm": 660, "reflectance_percent": 43}, "interband_ε2": {"0.5 eV": 71, "0.75 eV": 26, "1 eV": 16, "1.25 eV": 15, "1.5 eV": 13, "2 eV": 17, "3 eV": 17, "5 eV": 7.9}, "colour_CIELAB": {"L*": 75, "a*": -2, "b*": 0, "C*": 2}, "sunlight_absorbed_by_an_opaque_piece_percent": 45, "daylight_through_a_10_nm_film_percent": 25, "width_of_hyperbolic_range_eV": 0.0, "absorption_of_a_small_sphere_in_water_um2_per_um3": {"400 to 700 nm": 13, "700 to 1350 nm": 7.3}, "mean_interband_ε2_from_800_to_2500_nm": 24}, "structure": {"cell": {"a": 4.394, "b": 5.708, "c": 7.427}, "sites": [["Sc", "4i", 0, 0, 0.296], ["Rh", "4g", 0, 0.272, 0], ["In", "2b", 0, 0.5, 0.5]], "relaxed_in": "r²SCAN", "starting_structure": "a guess, made by putting other elements into a known structure and scaling its cell"}, "ground_state": {"method": "r²SCAN", "program": "dft", "energy_above_hull_meV_per_atom": 113, "magnetic_order": "none"}, "notes_on_the_results": {"notes": ["The free electrons' plasma energy is 4.28 eV (5.3 along a, 3.3 along b and 4.1 along c). The plasmon is given for light polarised along a, where the crystal conducts best. That polarisation's ε₁ first rises through zero at 1.87 eV, but with an ε₂ of 8.3 that is too damped to count as a plasmon. The lowest zero that is sharp, or has little loss, is the plasmon at 11.99 eV.", "Up to 8 eV, the mean ε₂ of the transitions between bands has a local peak of 20 at 2.2 eV. For light polarised along a, the ε₂ of the transitions between bands is already over 1 at 0.3 eV, the lowest energy that is looked at, so no onset is given. A clear window, in which it stays under 1 just above the plasmon, is looked for only where the plasmon lies under 5 eV.", "At 633 nm, by axis, ε is 1.8 + 9.9i along a, 14 + 21i along b and 12 + 16i along c. Depending on the polarisation, it reflects 39% along a, 49% along b and 45% along c, a contrast of 10 points.", "Between 0.5 and 5 eV, a small sphere of it in water absorbs with its most prominent peak at 1.76 eV, where its cross-section for each volume is 13 μm² per μm³ and ε is −3.5 + 7.5i for the polarisation that absorbs most. By 5 eV that cross-section has risen further, to 68. The sphere's plasmon needs ε₁ near −3.5 and a small ε₂.", "From 0.86 eV to 1.87 eV, ε₁ is negative for one polarisation and positive for another, and that is the widest of several such stretches. But to count as hyperbolic it has to be larger in size than ε₂ in both, and no such range is 0.05 eV wide. Within that stretch it comes nearest at 1.71 eV, where ε is −5.1 + 7.6i along a, 10 + 16i along b and 8.3 + 12i along c."]}, "run_times": {"this_property": ["r²SCAN single point with independent-particle optics (5 atoms, 600 k-points, 84 bands, k·p interpolation between the k-points): 62 s on 4 vCPUs (AMD EPYC)."]}}